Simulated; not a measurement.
{"material": "amorphous SiO₂/largely crystalline HfO₂ with an oxide layer of 75% Pa and 25% Eu", "family": "dipole layers between amorphous silica and largely crystalline hafnia", "design": {"dopant": "Pa", "codopant": "Eu", "share": 25}, "added_cations_1e14_per_cm2": {"Eu": 1.81, "Pa": 5.44}, "method": "Learned potentials made this structure. NEP89 quenched the two films, and PET-MAD relaxed them, and then, with every mass set to 25 u, melted the middle of the stack at 5000 K, held it at 3200 K for 4.5 ps, cooled it to 1400 K in 9 ps and then to 100 K, and relaxed it. r²SCAN in VASP at 420 eV (PAW, Γ point, dipole correction) then relaxed it for up to 12 steps, towards 0.12 eV/Å. Atoms tagged 0 stayed where the potentials put them, and those tagged 2 moved as one body. A threshold shift is the vacuum step of a blank, which is the same stack with a layer of HfO₂, less this stack's. The learned potential is poor for open 4f shells, so it melted Y in place of Eu, and only the DFT relaxation tells the two apart. There Eu is trivalent, with its 4f electrons held in the core, so their levels are left out of the gap. Our DFT code has no PAW file of Eu, Gd or Yb with 4f in the core, so VASP calculated these cells. The undoped ones are our DFT code's.", "check_against_measurements": "This method missed its check: for six elements, differences between mean shifts were 0.32 V off, where 0.25 was allowed and predicting no change gives 0.44. That supports a large change's direction, and not its size. The other quantities are unchecked. No measured shift was compared for Eu. No measured shift was compared for Pa.", "limits": "There is no silicon channel, gate metal or fixed charge, and the layer was put at the interface by hand. The potentials have no explicit long-range electrostatics. PET-MAD's energies favour large dipoles more than r²SCAN's do, so it probably exaggerates differences between layers. The slab's free faces can set its gap. The melt's height is fixed by an assumed volume for each oxide, which the added thickness mostly repeats.", "note": "This is one small glass. Its step scatters from glass to glass by 0.6 to 1.2 V, depending on the layer, so only the mean of many is a prediction. A state's shares are of its weight inside VASP's PAW spheres, and another division would give other shares.", "zero_of_the_shifts": "The blank only adds HfO₂ to HfO₂, which should shift nothing, yet its vacuum step lies 0.26 ± 0.05 V from that of the stack with no layer, for an unknown cause. So the zero of these shifts is unsure by about that much, and those from the blank were mostly more negative than the measured ones.", "threshold_shift_of_all_cells_V": {"mean": -0.34, "standard_error": 0.055, "cells": 128, "mean_from_the_stack_with_no_layer": -0.075}, "r2SCAN": {"vacuum_step_hafnia_less_silica_eV": -1.451, "slab_gap_eV": 2.688, "highest_filled_state_shares": {"O": 0.93, "Si": 0.01, "Hf": 0.04, "Pa": 0.02, "Eu": 0.0}, "lowest_empty_state_shares": {"O": 0.02, "Si": 0.0, "Hf": 0.01, "Pa": 0.97, "Eu": 0.0}, "threshold_shift_V": -0.137, "largest_force_left_eV_per_angstrom": 0.409, "dopants": {"Eu": {"effective_coordination_number": 4.55, "oxygen_bond_angstrom": 2.261, "share_of_its_oxygens_on_Si": 0.75, "share_of_its_oxygens_on_Hf": 0.42}, "Pa": {"effective_coordination_number": 5.08, "oxygen_bond_angstrom": 2.165, "share_of_its_oxygens_on_Si": 0.19, "share_of_its_oxygens_on_Hf": 0.67}}, "Si_O_Si_bridges": 41, "oxygens_on_one_Si": 14, "O_O_bonds": 0}, "structure_from_the_learned_potentials": {"cell_angstrom": [10.5, 10.5, 30.0], "elements": "O Si O O Si O O O O O O O Si Si O O Si Si O O Si O O O O O O Si Si O Si Si O Si Si Si O Si O O O Si Si O O O O O Si Si O O Si Si O O O O O O Si O O O O Si O O O O Si O O O O Hf O O Hf O O O O O O O Hf O O O O O O Hf O O O O Hf O O O Hf Hf O O Hf Hf O O O O O O O O Hf O Hf O Hf Hf O Hf O Hf O Hf O Hf Hf O Hf O O Hf O Hf Hf O O Hf O Hf O O O O Pa O Eu O O O O Pa Pa Pa O O Pa O O O O O Pa O Eu O", "tags": "11101010001001110000010010011111101100010101111100010010000101001011001012222211221111222121212211221211112221111112122212222121211121212221121111111111111111111111111111", "positions_angstrom": [[1.98, 5.534, 10.077], [1.412, 9.934, 14.147], [0.482, 1.568, 11.06], [10.174, 3.996, 5.445], [4.587, 5.705, 11.903], [6.128, 1.006, 5.923], [5.67, 1.731, 10.341], [4.032, 7.667, 8.546], [0.287, 7.834, 7.761], [8.171, 8.088, 8.11], [3.51, 0.891, 12.668], [9.475, 1.37, 5.836], [5.433, 10.312, 6.817], [3.085, 4.476, 9.674], [9.485, 8.956, 10.101], [9.068, 0.043, 12.111], [9.619, 8.668, 8.51], [2.504, 10.096, 7.078], [2.319, 4.42, 5.823], [2.261, 8.677, 6.276], [0.765, 8.012, 6.216], [7.098, 6.821, 10.247], [1.303, 0.606, 6.706], [10.314, 9.224, 5.605], [6.06, 3.227, 16.44], [5.412, 8.695, 6.499], [7.575, 3.194, 5.747], [1.753, 6.599, 11.322], [3.654, 9.794, 12.429], [4.462, 4.862, 10.494], [7.008, 7.687, 11.629], [10.109, 1.255, 12.428], [10.336, 3.921, 9.938], [4.936, 7.294, 7.242], [3.172, 8.034, 17.803], [0.945, 3.1, 10.833], [6.409, 2.52, 8.049], [6.594, 1.3, 9.11], [6.242, 6.45, 7.689], [2.526, 3.027, 10.217], [8.523, 5.543, 8.669], [8.391, 10.039, 10.737], [10.264, 0.127, 6.49], [8.012, 0.798, 9.768], [1.178, 3.875, 12.198], [0.38, 8.872, 14.766], [8.04, 7.638, 12.84], [4.747, 9.399, 13.58], [9.132, 2.937, 6.153], [0.816, 5.0, 6.077], [6.099, 10.469, 8.3], [1.966, 7.929, 10.387], [6.217, 2.586, 6.424], [9.75, 4.507, 8.542], [0.422, 6.449, 12.148], [9.269, 3.171, 7.757], [0.504, 5.069, 7.675], [4.152, 6.164, 6.365], [0.719, 6.55, 5.513], [3.997, 9.336, 10.876], [3.755, 4.588, 6.596], [0.724, 3.751, 14.701], [2.544, 9.824, 8.67], [3.454, 4.271, 8.16], [7.016, 9.228, 11.092], [7.463, 6.754, 8.682], [9.596, 6.304, 14.878], [5.575, 6.988, 12.183], [3.888, 0.28, 6.676], [4.923, 3.544, 6.097], [3.174, 8.666, 9.617], [9.679, 10.195, 7.952], [9.031, 2.426, 18.818], [2.767, 2.528, 22.535], [0.041, 2.52, 22.73], [4.171, 7.77, 23.025], [2.799, 0.771, 24.486], [8.051, 0.772, 24.487], [2.76, 6.188, 20.395], [1.654, 0.53, 20.131], [0.035, 6.016, 22.734], [8.045, 4.271, 24.501], [8.083, 2.736, 15.262], [3.549, 4.318, 20.764], [9.048, 6.068, 18.945], [6.642, 0.608, 20.568], [9.418, 4.267, 23.026], [2.795, 4.268, 24.496], [0.36, 0.765, 24.545], [3.62, 6.679, 18.629], [2.759, 6.014, 22.538], [8.19, 10.274, 15.537], [8.008, 6.014, 22.54], [2.838, 9.443, 20.493], [8.018, 2.53, 22.54], [0.042, 9.515, 22.726], [9.212, 0.847, 20.875], [3.993, 7.757, 20.994], [1.509, 2.519, 24.118], [8.048, 7.768, 24.491], [1.058, 2.898, 19.635], [5.607, 7.774, 24.555], [10.474, 7.652, 19.068], [5.315, 0.679, 18.927], [2.539, 4.416, 17.401], [6.361, 5.927, 18.222], [4.171, 4.271, 23.025], [6.76, 2.522, 24.122], [5.288, 9.519, 22.734], [5.008, 4.517, 12.887], [3.375, 2.57, 15.829], [3.95, 2.262, 18.708], [10.383, 4.136, 17.182], [3.86, 9.359, 18.671], [4.067, 0.716, 20.831], [0.357, 7.768, 24.55], [10.196, 4.319, 19.062], [5.611, 0.771, 24.548], [9.423, 7.766, 23.022], [5.604, 4.271, 24.554], [8.079, 9.598, 20.32], [4.177, 0.773, 23.022], [2.796, 7.767, 24.493], [6.755, 6.02, 24.126], [5.292, 2.523, 22.733], [7.692, 2.423, 20.385], [5.284, 6.022, 22.739], [1.32, 3.035, 16.375], [2.766, 9.518, 22.537], [0.036, 1.017, 19.052], [6.358, 3.901, 14.474], [1.56, 8.148, 17.791], [1.508, 9.515, 24.118], [8.608, 7.92, 17.167], [8.018, 9.518, 22.538], [2.831, 2.413, 20.355], [0.354, 4.266, 24.552], [9.428, 0.767, 23.02], [6.758, 9.519, 24.12], [5.039, 5.292, 15.428], [0.998, 5.78, 19.564], [1.504, 6.015, 24.122], [7.067, 10.028, 18.314], [4.246, 0.965, 15.012], [3.145, 6.387, 12.272], [7.782, 4.788, 13.436], [6.579, 2.172, 18.611], [2.218, 9.152, 12.921], [6.56, 7.953, 17.538], [9.322, 2.6, 12.782], [4.531, 2.532, 11.831], [6.634, 7.736, 15.407], [0.509, 1.366, 17.178], [6.765, 8.006, 19.833], [9.172, 7.834, 20.854], [7.358, 5.924, 20.275], [8.882, 8.162, 14.875], [7.667, 1.404, 16.643], [9.046, 4.17, 20.854], [4.1, 7.997, 16.485], [9.905, 4.637, 13.366], [1.445, 8.027, 20.456], [9.726, 9.615, 19.011], [2.543, 10.44, 15.183], [6.479, 4.111, 20.502], [5.535, 2.156, 13.874], [4.474, 4.161, 17.26], [5.396, 0.558, 16.636], [4.692, 7.418, 14.513], [0.587, 0.726, 13.6]]}, "structure_after_r2SCAN": {"cell_angstrom": [10.5, 10.5, 30.0], "elements": "O Si O O Si O O O O O O O Si Si O O Si Si O O Si O O O O O O Si Si O Si Si O Si Si Si O Si O O O Si Si O O O O O Si Si O O Si Si O O O O O O Si O O O O Si O O O O Si O O O O Hf O O Hf O O O O O O O Hf O O O O O O Hf O O O O Hf O O O Hf Hf O O Hf Hf O O O O O O O O Hf O Hf O Hf Hf O Hf O Hf O Hf O Hf Hf O Hf O O Hf O Hf Hf O O Hf O Hf O O O O Pa O Eu O O O O Pa Pa Pa O O Pa O O O O O Pa O Eu O", "tags": "11101010001001110000010010011111101100010101111100010010000101001011001012222211221111222121212211221211112221111112122212222121211121212221121111111111111111111111111111", "positions_angstrom": [[1.954, 5.53, 10.033], [1.182, 9.959, 14.111], [0.463, 1.575, 11.068], [10.174, 3.996, 5.445], [4.572, 5.718, 11.855], [6.128, 1.006, 5.923], [5.666, 1.718, 10.35], [4.032, 7.667, 8.546], [0.287, 7.834, 7.761], [8.171, 8.088, 8.11], [3.374, 0.826, 12.671], [9.475, 1.37, 5.836], [5.433, 10.312, 6.817], [3.049, 4.46, 9.654], [9.479, 8.969, 10.108], [8.998, 0.117, 12.102], [9.619, 8.668, 8.51], [2.504, 10.096, 7.078], [2.319, 4.42, 5.823], [2.261, 8.677, 6.276], [0.765, 8.012, 6.216], [7.112, 6.818, 10.251], [1.303, 0.606, 6.706], [10.314, 9.224, 5.605], [6.056, 3.162, 16.503], [5.412, 8.695, 6.499], [7.575, 3.194, 5.747], [1.702, 6.582, 11.27], [3.458, 9.725, 12.427], [4.423, 4.829, 10.492], [6.967, 7.693, 11.616], [10.024, 1.335, 12.402], [10.322, 3.925, 9.942], [4.936, 7.294, 7.242], [2.849, 7.762, 17.729], [0.924, 3.109, 10.84], [6.409, 2.52, 8.049], [6.594, 1.3, 9.11], [6.242, 6.45, 7.689], [2.48, 3.012, 10.178], [8.523, 5.543, 8.669], [8.38, 10.053, 10.726], [10.264, 0.127, 6.49], [8.018, 0.805, 9.747], [1.192, 3.908, 12.191], [0.06, 8.968, 14.688], [7.959, 7.557, 12.862], [4.48, 9.306, 13.635], [9.132, 2.937, 6.153], [0.816, 5.0, 6.077], [6.099, 10.469, 8.3], [1.904, 7.908, 10.338], [6.217, 2.586, 6.424], [9.75, 4.507, 8.542], [0.364, 6.423, 12.087], [9.269, 3.171, 7.757], [0.504, 5.069, 7.675], [4.152, 6.164, 6.365], [0.719, 6.55, 5.513], [3.903, 9.283, 10.91], [3.755, 4.588, 6.596], [0.612, 3.69, 14.691], [2.544, 9.824, 8.67], [3.454, 4.271, 8.16], [7.012, 9.236, 11.104], [7.463, 6.754, 8.682], [9.734, 6.33, 14.855], [5.495, 7.046, 12.081], [3.888, 0.28, 6.676], [4.923, 3.544, 6.097], [3.139, 8.644, 9.6], [9.679, 10.195, 7.952], [8.683, 2.091, 18.714], [2.399, 2.228, 22.442], [-0.327, 2.219, 22.636], [3.803, 7.469, 22.932], [2.431, 0.471, 24.393], [7.682, 0.471, 24.393], [2.422, 5.893, 20.284], [1.333, 0.238, 20.048], [-0.333, 5.716, 22.641], [7.677, 3.97, 24.407], [7.784, 2.319, 15.056], [3.189, 4.023, 20.665], [8.74, 5.721, 18.832], [6.325, 0.322, 20.542], [9.05, 3.966, 22.932], [2.427, 3.968, 24.402], [-0.008, 0.464, 24.451], [3.282, 6.386, 18.53], [2.39, 5.714, 22.445], [7.946, 9.96, 15.638], [7.64, 5.714, 22.446], [2.479, 9.137, 20.418], [7.649, 2.23, 22.446], [-0.327, 9.214, 22.633], [8.871, 0.557, 20.794], [3.623, 7.459, 20.916], [1.14, 2.219, 24.024], [7.679, 7.467, 24.397], [0.675, 2.59, 19.649], [5.238, 7.474, 24.462], [10.122, 7.343, 18.952], [4.979, 0.373, 18.948], [2.274, 4.049, 17.442], [6.043, 5.688, 18.217], [3.803, 3.97, 22.931], [6.391, 2.222, 24.029], [4.919, 9.218, 22.64], [5.024, 4.614, 12.923], [3.239, 2.417, 15.818], [3.617, 1.922, 18.65], [10.102, 3.736, 17.094], [3.529, 9.075, 18.616], [3.729, 0.414, 20.765], [-0.012, 7.467, 24.457], [9.898, 4.002, 18.962], [5.243, 0.47, 24.454], [9.055, 7.465, 22.929], [5.236, 3.97, 24.46], [7.753, 9.306, 20.236], [3.808, 0.472, 22.928], [2.427, 7.467, 24.399], [6.387, 5.719, 24.032], [4.924, 2.223, 22.639], [7.361, 2.132, 20.308], [4.916, 5.722, 22.646], [1.113, 2.749, 16.301], [2.397, 9.217, 22.444], [-0.266, 0.714, 18.979], [6.256, 3.793, 14.547], [1.23, 7.858, 17.69], [1.139, 9.214, 24.024], [8.323, 7.628, 17.188], [7.649, 9.217, 22.444], [2.489, 2.116, 20.27], [-0.015, 3.966, 24.458], [9.06, 0.466, 22.926], [6.389, 9.219, 24.026], [4.765, 5.048, 15.53], [0.666, 5.482, 19.446], [1.135, 5.714, 24.028], [6.7, 9.716, 18.304], [4.061, 0.824, 14.89], [3.101, 6.376, 12.226], [7.764, 4.749, 13.797], [6.191, 1.885, 18.597], [1.972, 9.186, 12.867], [6.238, 7.68, 17.507], [9.292, 2.736, 12.676], [4.427, 2.516, 11.824], [6.398, 7.498, 15.412], [0.306, 1.079, 17.154], [6.457, 7.699, 19.78], [8.828, 7.509, 20.753], [7.123, 5.629, 20.217], [8.69, 8.045, 14.924], [7.342, 1.234, 16.623], [8.7, 3.874, 20.746], [3.827, 7.774, 16.439], [9.894, 4.699, 13.378], [1.103, 7.728, 20.342], [9.427, 9.325, 18.972], [2.308, 10.415, 15.175], [6.173, 3.842, 20.41], [5.314, 2.14, 13.883], [4.251, 3.862, 17.278], [5.222, 0.41, 16.496], [4.439, 7.164, 14.45], [0.451, 0.834, 13.632]]}, "run_times": ["melt and quench of 2 cells with the learned potential PET-MAD, 64 runs (170 atoms): 2,748 to 5,863 s each on 4 vCPUs (AMD EPYC, Intel Xeon).", "r²SCAN relaxation in VASP, 128 runs (170 atoms): 1,240 to 6,112 s each on 16 vCPUs (AMD EPYC, Intel Xeon).", "HSE06 single point in VASP, 4 runs (170 atoms): 1,778 to 3,280 s each on 16 vCPUs (AMD EPYC)."]}